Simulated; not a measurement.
{"formula": "TlCrI4", "space_group": "C2/c", "property": "Bader charges", "method": {"name": "r²SCAN+U+rVV10 (U = 1 eV on Cr), with Bader's analysis of the density", "program": "our DFT code", "known_error": "In our tests on over 100 crystals, our DFT code's and VASP's mean charges of an element differed by 0.01 e in the median, and by about 0.3 e at most, in perchlorates, where our DFT code's match a calculation with all the electrons."}, "notes": ["Sites are numbered by element in the order of the structure's list, and are given only where an element's atoms differ by 0.05 e or more.", "A Bader charge is not an oxidation state: in a salt it's usually smaller, and in an alloy it also counts how the atoms share the space.", "Our own script averages the atoms' charges, and gives any maximum of the density on a bond between two like atoms of a non-metal or metalloid to those atoms.", "The values leave out spin–orbit coupling.", "The remaining notes are on the crystal's structure and ground state.", "In our tests on five chlorides and bromides, the gap in r²SCAN with a U was up to 1.5 eV too narrow.", "r²SCAN+U+rVV10 can choose the wrong magnetic order, or give one to a crystal that really has none."], "values": {"mean_charges_e": {"Tl": 0.64, "Cr": 1.25, "I": -0.47}, "charges_of_unlike_sites_e": {"I1": -0.44, "I2": -0.51}, "mean_basin_volumes_Å3": {"Tl": 34.9, "Cr": 11.7, "I": 44.7}}, "structure": {"cell": {"a": 10.757, "b": 14.956, "c": 7.068, "beta": 109.41}, "sites": [["Tl", "4e", 0, 0.2261, 0.25], ["Cr", "4e", 0, 0.5665, 0.25], ["I", "8f", 0.1503, 0.436, 0.1527], ["I", "8f", 0.1673, 0.3051, 0.7062]], "relaxed_in": "r²SCAN+U+rVV10 (U = 1 eV on Cr)", "starting_structure": "a calculated one from the Alexandria database"}, "ground_state": {"method": "r²SCAN+U+rVV10", "program": "our DFT code", "energy_above_hull_meV_per_atom": 87, "magnetic_order": "antiferromagnetic"}, "notes_on_the_results": {"notes": ["The basins leave out 16% of the cell, where the density is under 0.001 electrons per bohr³."]}, "run_times": {"this_property": ["Our DFT code, r²SCAN+U+rVV10 single point with Bader charges (24 atoms, 40 k-points, spin-polarised): 2.7 min on 16 vCPUs (Intel Xeon)."]}}